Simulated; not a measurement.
{"formula": "CaSn4Te5", "space_group": "I4/mmm", "property": "refractive index and optical absorption", "method": {"name": "r²SCAN+rVV10 by independent particles, moved to HSE06's gap, without excitons, local fields, phonons or spin–orbit coupling", "program": "dft", "known_error": "In our tests on 54 crystals with direct gaps over 1.2 eV, it missed the refractive index measured below the gap by 3% on average, while Abbe numbers were about a quarter too high, and absorption near the edge was often only half the measured."}, "notes": ["If p, d or f levels of Te form a band edge, spin–orbit coupling mixes them, which can shrink the spread between polarisations.", "Coordinates of k are in the reciprocal axes of the conventional cell.", "The remaining notes are on the crystal's structure and ground state.", "The ground state's two gaps alone don't show whether spin–orbit coupling has inverted the bands.", "With spin–orbit coupling a gap in r²SCAN+rVV10 is usually too narrow, unless the bands are inverted, so it needn't be nearer the real one than the gap without."], "caution": "Some of these results are doubtful; see the notes after them.", "structure": {"cell": {"a": 4.479, "c": 31.822}, "sites": [["Ca", "2a", 0, 0, 0], ["Sn", "4e", 0, 0, 0.2007], ["Sn", "4e", 0, 0, 0.3997], ["Te", "2b", 0, 0, 0.5], ["Te", "4e", 0, 0, 0.1003], ["Te", "4e", 0, 0, 0.3]], "relaxed_in": "r²SCAN+rVV10", "starting_structure": "a calculated one, made by putting other elements into a structure from the Materials Project or the Crystallography Open Database and relaxing it with the learned potential PET-OMat"}, "values": {"refractive_index_at_long_wavelengths": 5.76, "electronic_permittivity": 33.2, "refractive_index_at_589_nm": 3.42, "refractive_index_at_589_nm_by_polarisation": {"across c": 2.9, "along c": 4.97}, "birefringence_at_long_wavelengths": 0.961, "birefringence_at_589_nm": 2.07, "abbe_number": null, "onset_of_direct_absorption_at_1_per_μm_eV": 0.62, "onset_above_band_gap_eV": 0.09, "onset_of_direct_absorption_at_10_per_μm_eV": 0.98, "direct_absorption_at_589_nm_per_μm": 95, "efficiency_of_an_ideal_solar_cell_0.5_μm_thick_by_direct_absorption_percent": 15.4}, "ground_state": {"method": "r²SCAN+rVV10", "program": "dft", "energy_above_hull_meV_per_atom": 10, "magnetic_order": "none"}, "notes_on_the_results": {"notes": ["Every transition is moved up by 0.15 eV, which makes the least direct gap 0.53 eV, as in HSE06. That is also its band gap.", "The transition across r²SCAN+rVV10's least direct gap, at a point near k = (0.47, 0, 0), is allowed: its Kane energy 2|p|²/m is 1.93 eV, as a mean over polarisations (2.9 across c and 0.00 along c). Another strong transition lies only 0.13 eV higher, and isn't counted.", "Some polarisation reaches 1 per μm at 0.58 eV, and at 0.79 eV all of them do, a spread of 0.20 eV. By axis, it is first reached at 0.58 eV across c and 0.79 eV along c.", "Up to 8 eV, the mean ε₂, smoothed, has peaks of 55 at 1.8 eV, 29 at 2.6 eV, 5.5 at 5.1 eV and 5.1 at 6.6 eV.", "Light of 589 nm lies above the direct gap, so the index there is the real part of a complex one, which we haven't tested and which can change fast with the wavelength. The mean index doesn't rise from 656 nm to 486, where it is 5.06 and 3.89, so it has no Abbe number.", "Sunlight (AM1.5G) offers 65.9 mA/cm² above the band gap of 0.53 eV, of which a film 500 nm thick on a mirror, with no reflection at its front, absorbs 63.2. With only the radiative loss of a perfect absorber with that gap, a film's efficiency would be 15.4%.", "Spin–orbit coupling, which is left out, narrows the least direct gap by 0.21 eV, and may move the onsets by as much. A solar cell's efficiency could be far from this one.", "Spin–orbit coupling may invert these bands, which would make this spectrum's edge false.", "The onsets share the error of HSE06's gap. In our tests on 27 semiconductors to which it gave under 1 eV, HSE06 missed the measured gap by 0.2 eV on average.", "The remaining notes are on the crystal's structure and ground state.", "In r²SCAN+rVV10, a gap as narrow as this crystal's is often half the real one, or less."]}, "run_times": {"this_property": ["HSE06 single point with band energies (10 atoms, 49 k-points, bands at 6 k-points): 39 s on 16 vCPUs (AMD EPYC).", "r²SCAN+rVV10 single point with independent-particle optics, 2 runs (10 atoms, 128 k-points): 31 s (1 k-point for the optics, 19 empty bands) and 14 min (61 empty bands) on 4 vCPUs (AMD EPYC).", "Together these used 70 vCPU-minutes."]}}